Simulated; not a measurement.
{"series": "dissociative adsorption, as the site changes (reaction: Ge₂H₆(g) → GeH₃* + GeH₃*; crystal: Si; face: (001)-2×1; cover of the other sites: H)", "what_changes": "the site", "about": "These values are gathered from the members' own records, and the series may have further members that aren't given here. A pair of members is compared in the methods that have both. The methods disagree on it if two put it in opposite orders, each by more than any stated margin, and it's otherwise too close to tell if one is within that margin. Signs are counted likewise. A percentage is null where the mean size is within the margin. Agreement between methods doesn't show that they're right.", "quantities": [{"quantity": "the adsorption energy, in eV", "methods_and_checks": ["Plane-wave PAW DFT on slabs in the DFT code, with no zero-point terms. A learned potential proposed the structures, r²SCAN+rVV10 converged them, and any other method is a single point on those. This sort of step missed our check against measurements. Against 3 measured activation energies of hydrides' and HCl's sticking on Si(001) and Ge(001), with zero-point terms added and the lowest of our mechanisms for each, r²SCAN+rVV10 was off by 0.33 eV on average (98% of their mean size), and too low in each. On the same structures the error was 0.26 eV (77%) in HSE06-D3(BJ), 0.21 eV (62%) in rev-vdW-DF2, 0.19 eV (57%) in RPBE. An apparent activation energy of sticking is only a rough measure of the saddle's energy from the gas. RPBE has no dispersion term, so can put a state that dispersion binds, as it does a large adsorbed molecule, far too high. The methods' agreement is therefore also counted without it."], "members": [{"member": "at neighbouring atoms of two dimers in one row (bare Si and bare Si)", "note": "Its own record lists a doubt.", "r²SCAN+rVV10": -0.43, "HSE06-D3(BJ)": -0.65, "rev-vdW-DF2": -0.45, "RPBE": 0.33}, {"member": "at the two atoms of one dimer (bare Si and bare Si)", "r²SCAN+rVV10": -0.52, "HSE06-D3(BJ)": -0.72, "rev-vdW-DF2": -0.52, "RPBE": 0.23}], "agreement": {"margin": 0.03, "all methods but RPBE": {"on_each_member's_sign": {"agree": 2, "disagree": 0}, "on_each_pair's_order": {"agree": 1, "disagree": 0}}, "all methods": {"on_each_member's_sign": {"agree": 0, "disagree": 2}, "on_each_pair's_order": {"agree": 1, "disagree": 0}}, "HSE06-D3(BJ) against r²SCAN+rVV10": {"on_each_member's_sign": {"agree": 2, "disagree": 0}, "on_each_pair's_order": {"agree": 1, "disagree": 0}, "mean_difference": -0.21, "mean_absolute_difference_as_percent_of_the_mean_size": 44.2, "mean_absolute_difference_in_changes_between_members_as_percent_of_their_mean_size": 22.2}, "rev-vdW-DF2 against r²SCAN+rVV10": {"on_each_member's_sign": {"agree": 2, "disagree": 0}, "on_each_pair's_order": {"agree": 1, "disagree": 0}, "mean_difference": -0.01, "mean_absolute_difference_as_percent_of_the_mean_size": 2.1, "mean_absolute_difference_in_changes_between_members_as_percent_of_their_mean_size": 22.2}, "RPBE against r²SCAN+rVV10": {"on_each_member's_sign": {"agree": 0, "disagree": 2}, "on_each_pair's_order": {"agree": 1, "disagree": 0}, "mean_difference": 0.755, "mean_absolute_difference_as_percent_of_the_mean_size": 158.9, "mean_absolute_difference_in_changes_between_members_as_percent_of_their_mean_size": 11.1}}}, {"quantity": "the reaction energy, in eV", "methods_and_checks": ["Plane-wave PAW DFT on slabs in the DFT code, with no zero-point terms. A learned potential proposed the structures, r²SCAN+rVV10 converged them, and any other method is a single point on those. This sort of step missed our check against measurements. Against 3 measured activation energies of hydrides' and HCl's sticking on Si(001) and Ge(001), with zero-point terms added and the lowest of our mechanisms for each, r²SCAN+rVV10 was off by 0.33 eV on average (98% of their mean size), and too low in each. On the same structures the error was 0.26 eV (77%) in HSE06-D3(BJ), 0.21 eV (62%) in rev-vdW-DF2, 0.19 eV (57%) in RPBE. An apparent activation energy of sticking is only a rough measure of the saddle's energy from the gas. RPBE has no dispersion term, so can put a state that dispersion binds, as it does a large adsorbed molecule, far too high. The methods' agreement is therefore also counted without it."], "members": [{"member": "at neighbouring atoms of two dimers in one row (bare Si and bare Si)", "note": "Its own record lists a doubt.", "r²SCAN+rVV10": -2.72, "HSE06-D3(BJ)": -2.98, "rev-vdW-DF2": -2.71, "RPBE": -2.05}, {"member": "at the two atoms of one dimer (bare Si and bare Si)", "r²SCAN+rVV10": -2.68, "HSE06-D3(BJ)": -2.89, "rev-vdW-DF2": -2.49, "RPBE": -1.87}], "agreement": {"margin": 0.03, "all methods but RPBE": {"on_each_member's_sign": {"agree": 2, "disagree": 0}, "on_each_pair's_order": {"agree": 1, "disagree": 0}}, "all methods": {"on_each_member's_sign": {"agree": 2, "disagree": 0}, "on_each_pair's_order": {"agree": 1, "disagree": 0}}, "HSE06-D3(BJ) against r²SCAN+rVV10": {"on_each_member's_sign": {"agree": 2, "disagree": 0}, "on_each_pair's_order": {"agree": 1, "disagree": 0}, "mean_difference": -0.235, "mean_absolute_difference_as_percent_of_the_mean_size": 8.7, "mean_absolute_difference_in_changes_between_members_as_percent_of_their_mean_size": 125.0}, "rev-vdW-DF2 against r²SCAN+rVV10": {"on_each_member's_sign": {"agree": 2, "disagree": 0}, "on_each_pair's_order": {"agree": 1, "disagree": 0}, "mean_difference": 0.1, "mean_absolute_difference_as_percent_of_the_mean_size": 3.7, "mean_absolute_difference_in_changes_between_members_as_percent_of_their_mean_size": 450.0}, "RPBE against r²SCAN+rVV10": {"on_each_member's_sign": {"agree": 2, "disagree": 0}, "on_each_pair's_order": {"agree": 1, "disagree": 0}, "mean_difference": 0.74, "mean_absolute_difference_as_percent_of_the_mean_size": 27.4, "mean_absolute_difference_in_changes_between_members_as_percent_of_their_mean_size": 350.0}}}]}